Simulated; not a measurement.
{"formula": "LaZn11Ge", "space_group": "C2/m", "property": "relaxed structure and formation energy", "method": {"name": "r²SCAN", "program": "dft", "known_error": "On alloys and other crystals with few anions or none in our tests, it missed measured formation enthalpies by 0.05 eV per atom and volumes by 1.5% on average. Its competing phases and elements may have used any of our builds. Put on one zero, their energies agreed within 0.13 meV per atom in nine of ten, but about one magnetic run in fifty ended in another state."}, "notes": ["The hull is built from a list of measured and predicted phases of these elements, in the same method. Most of those were relaxed by a learned potential and then loosely by DFT, which in a few left the potential's cell as it was.", "The states at the Fermi level are averaged over about 0.1 eV.", "A label such as Zn1 counts that element's sites, in the structure's order.", "The formation energy is relative to double hcp La, hcp Zn and diamond Ge.", "Our list of phases has no other structure of this formula, so none was compared."], "structure": {"cell": {"a": 5.346, "b": 12.625, "c": 6.743, "beta": 112.61}, "sites": [["La", "2a", 0, 0, 0], ["Zn", "2d", 0, 0.5, 0.5], ["Zn", "4e", 0.25, 0.25, 0], ["Zn", "8j", 0.1031, 0.3872, 0.2196], ["Zn", "8j", 0.2085, 0.1819, 0.3565], ["Ge", "2c", 0, 0, 0.5]], "relaxed_in": "r²SCAN", "before_relaxation": {"source": "a calculated one from the Alexandria database", "space_group": "C2/m", "cell": {"a": 5.312, "b": 12.946, "c": 6.815, "beta": 111.6}, "sites": [["La", "2a", 0, 0, 0], ["Zn", "2d", 0, 0.5, 0.5], ["Zn", "4e", 0.25, 0.25, 0], ["Zn", "8j", 0.098, 0.389, 0.2155], ["Zn", "8j", 0.1847, 0.1816, 0.3541], ["Ge", "2c", 0, 0, 0.5]]}}, "values": {"formation_energy_eV_per_atom": -0.162, "energy_above_hull_meV_per_atom": 96, "cohesive_energy_eV_per_atom": 2.01, "band_gap_eV": 0.0, "states_at_fermi_level_per_eV_per_atom": 0.28, "unenhanced_sommerfeld_coefficient_mJ_per_K2_per_mol_of_atoms": 0.65, "density_g_per_cm3": 7.36, "volume_Å3_per_atom": 16.16, "magnetic_order": "none", "dimensions_of_bonding": 3, "is_polar": false, "nearest_neighbours_Å": {"Zn–Zn": 2.5, "Zn–Ge": 2.65, "La–Zn": 3.2}, "neighbours": {"La": "18 Zn at 3.20 to 3.43 Å and 2 Ge at 3.37 Å", "Zn1": "8 Zn (4 at 2.59 and 4 at 2.73 Å), 2 Ge at 2.67 Å and 2 La at 3.40 Å [icosahedron]", "Zn2": "10 Zn at 2.57 to 2.83 Å and 2 La at 3.43 Å [icosahedron]", "Zn3": "9 Zn at 2.57 to 3.13 Å, 1 Ge at 2.65 Å and 2 La at 3.31 and 3.34 Å [distorted icosahedron]", "Zn4": "11 Zn at 2.50 to 3.18 Å, 1 Ge at 2.88 Å and 1 La at 3.20 Å", "Ge": "10 Zn (4 at 2.65, 2 at 2.67 and 4 at 2.88 Å) and 2 La at 3.37 Å [icosahedron]"}, "lowest_mixture_of_other_formulas": [{"formula": "LaZn13", "space_group": "Fm-3c", "share_of_atoms": 0.862, "formation_energy_eV_per_atom": -0.249, "structure_is_from": "the Materials Project"}, {"formula": "La2Zn6Ge3", "space_group": "P-62m", "share_of_atoms": 0.085, "formation_energy_eV_per_atom": -0.513, "structure_is_from": "the Materials Project"}, {"formula": "Ge", "share_of_atoms": 0.054}], "energy_above_that_mixture_meV_per_atom": 96}, "notes_on_the_results": {"notes": ["DFT reaches this structure both by itself and after a learned potential has taken the relaxation's first steps. No distortion of lower symmetry was looked for, except any that an order of spins or orbitals brings, so the crystal may be unstable against one.", "No lower state came from starting with parallel spins."]}, "run_times": {"relaxation_and_ground_state": ["The learned potential PET-MAD, first guess at the structure, which DFT may not use (13 atoms): 14 s on 4 vCPUs (Intel Xeon).", "r²SCAN single point, 3 runs (13 atoms): from 12 s (192 k-points, light settings) to 13 s (48 k-points, spin-polarised) on 4 vCPUs (AMD EPYC), summing to 38 s.", "r²SCAN single point, 3 runs (13 atoms): from 11 s (192 k-points, spin-polarised, light settings) to 27 s (450 k-points) on 16 vCPUs (AMD EPYC), summing to 49 s.", "r²SCAN relaxation, 3 runs (13 atoms): from 9 s (80 k-points, 5 steps) to 23 s (450 k-points, 5 steps) on 16 vCPUs (AMD EPYC), summing to 47 s.", "r²SCAN single point with band energies (13 atoms, 240 k-points, bands at 295 k-points): 22 s on 16 vCPUs (AMD EPYC).", "Together these used 35 vCPU-minutes."]}}